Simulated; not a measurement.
{"formula": "Fe8Si", "space_group": "I4/mmm", "property": "magnetocrystalline anisotropy and orbital moments", "method": {"name": "r²SCAN with spin–orbit coupling, in the projected form, by second variation, summed by tetrahedra, without the spins' canting", "program": "dft", "known_error": "On 20 ferromagnetic metals in our tests, given their measured structures and orders, it had the measured easy direction for 16 and the anisotropy constant within a factor of two for 10, but another order can reverse its sign. r²SCAN has no unique form for spins that can tilt. On 60 random magnets with small cells, in the DFT code but with smearing, older PAW data and coarser k-meshes, the spin–orbit part in its multicollinear form, which we trust less, differed from the projected form's by a median of 21%, and had the other sign for 6."}, "notes": ["The anisotropy is for 0 K, and includes the dipolar energy. We haven't tested the orbital moments against measurements.", "An element's sites are numbered as they come in the structure.", "The remaining notes are on the crystal's structure and ground state.", "r²SCAN puts the magnetic metals Cr, Fe and Co too low in energy beside many of their compounds, so one that has been made can seem unstable, most of all where that element is among its competing phases.", "r²SCAN can give a metal moments that are too large, or that the real one lacks, and can choose the wrong order."], "values": {"anisotropy_constant_MJ_per_m3": -1.08, "anisotropy_energy_meV_per_magnetic_atom": -0.089, "easy_plane_at_right_angles_to": "c", "direction_is_clear_of_the_k_point_error": true, "field_that_turns_it_out_of_the_plane_T": 1.2, "spin_magnetisation_T": 2.29, "orbital_moments_μB": {"spins along c": {"Fe1": 0.048, "Fe2": 0.05, "Si": -0.003}, "spins along a": {"Fe1": 0.054, "Fe2": 0.058, "Si": -0.002}}}, "structure": {"cell": {"a": 7.33, "c": 3.929}, "sites": [["Fe", "8h", 0.3365, 0.3365, 0], ["Fe", "8i", 0.3289, 0, 0], ["Si", "2a", 0, 0, 0]], "relaxed_in": "r²SCAN", "starting_structure": "a calculated one from the Alexandria database"}, "ground_state": {"method": "r²SCAN", "program": "dft", "energy_above_hull_meV_per_atom": 80, "magnetic_order": "ferromagnetic"}, "notes_on_the_results": {"notes": ["Spin–orbit coupling is added to the collinear state by second variation. In r²SCAN the spin moments within atomic spheres are Fe1 2.67, Fe2 2.75, Si −0.13 μB.", "The spins lie in the plane at right angles to c. Along c they cost 0.089 meV per magnetic atom more, so K = −1.08 MJ/m³, to within about 0.03 from the k-points and how they are summed.", "In meV per magnetic atom, the energy along a less that along c is made of −0.083 from spin–orbit coupling in second variation with smearing, −0.003 from removing the smearing and −0.003 from the dipolar fields between the atoms (without a sample's shape). Half the change in each element's spin–orbit energy is Fe −0.082, Si +0.000. That splits what two elements cause together equally between them, and would add up to the first part if second order were exact.", "Orbital moments are means over a site's atoms, projected on orthogonalised (Löwdin) atomic orbitals, in second variation, and positive where parallel to the atom's spin.", "As a magnet it has no easy axis, and so no magnetic hardness.", "The dipolar part is summed over the spin density of the run without spin–orbit coupling. It leaves out each atom's field on itself, taking an atom to be all the points that lie nearest to it. With touching spheres as the atoms, it would be −0.004 meV per magnetic atom, in place of −0.003.", "In its projected form, r²SCAN sees the spin density only along the direction that is being tested, so a tilt of the spins away from that direction has no exchange field. Symmetry lets the spins cant when they lie along some of these directions. The projected form leaves out the energy of that canting, which can exceed the whole anisotropy, and reverse its sign.", "The finest k-mesh has 2,880 points. The directions' energies are summed on it by tetrahedra, which have no smearing but converge more slowly with the k-mesh. The density, the spin and orbital moments and the elements' shares have a Gaussian smearing of 0.1 eV. The PAW data and the cutoff, of 561 eV, are the defaults of the DFT code.", "The remaining notes are on the crystal's structure and ground state.", "The crystal lies 80 meV per atom above another structure of this formula, one from our own calculations in space group C2/m."]}, "run_times": {"this_property": ["r²SCAN single point (9 atoms, 360 k-points, spin-polarised): 23 s on 4 vCPUs (Intel Xeon).", "NumPy and SciPy, dipolar sum over the spin density: 6 s on 4 vCPUs (Intel Xeon).", "r²SCAN single point with force-theorem magnetic anisotropy, continued from the converged state (9 atoms, 360 k-points, 2,880-point k-mesh for the non-self-consistent bands, spin-polarised): 3.5 min on 4 vCPUs (Intel Xeon).", "Together these used 16 vCPU-minutes."]}}